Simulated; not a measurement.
{"formula": "Rb2Cd2PdBr8", "space_group": "C2/m", "property": "refractive index and optical absorption", "method": {"name": "r²SCAN+rVV10 by independent particles, moved to HSE06's gap, without excitons, local fields, phonons or spin–orbit coupling", "program": "dft", "known_error": "In our tests on 54 crystals with direct gaps over 1.2 eV, it missed the refractive index measured below the gap by 3% on average, while Abbe numbers were about a quarter too high, and absorption near the edge was often only half the measured."}, "notes": ["The onsets share the error of HSE06's gap. In our tests on nine compounds of Pd, Pt or Ir without moments, none an oxide, fluoride or chloride, HSE06 missed the measured gap by 0.3 eV on average, either way.", "Coordinates of k are in the reciprocal axes of the conventional cell.", "The remaining notes are on the crystal's structure and ground state.", "In our tests on compounds of Rh, Ir, Pd, Pt or Au with oxygen or a halogen, the gap in r²SCAN+rVV10 was typically 30 to 50% narrower than HSE06's, which may itself be too wide."], "structure": {"cell": {"a": 12.174, "b": 7.009, "c": 9.574, "beta": 107}, "sites": [["Rb", "4i", 0.3905, 0, 0.1747], ["Cd", "4i", 0.1293, 0, 0.4064], ["Pd", "2a", 0, 0, 0], ["Br", "4i", 0.0957, 0, 0.6878], ["Br", "4i", 0.3496, 0, 0.5071], ["Br", "8j", 0.1279, 0.2402, 0.1485]], "relaxed_in": "r²SCAN+rVV10", "starting_structure": "a calculated one from the Open Quantum Materials Database"}, "values": {"refractive_index_at_long_wavelengths": 1.97, "electronic_permittivity": 3.88, "refractive_index_at_589_nm": 2.05, "refractive_index_at_589_nm_by_polarisation": {"at 33° from c": 1.94, "along b": 2.04, "at 50° from a": 2.17}, "birefringence_at_long_wavelengths": 0.179, "birefringence_at_589_nm": 0.231, "abbe_number": 15, "onset_of_direct_absorption_at_1_per_μm_eV": 2.9, "onset_above_band_gap_eV": 0.04, "onset_of_direct_absorption_at_10_per_μm_eV": 3.76, "direct_absorption_at_589_nm_per_μm": 0, "efficiency_of_an_ideal_solar_cell_0.5_μm_thick_by_direct_absorption_percent": 4.6}, "ground_state": {"method": "r²SCAN+rVV10", "program": "dft", "energy_above_hull_meV_per_atom": 36, "magnetic_order": "none"}, "notes_on_the_results": {"notes": ["Every transition is moved up by 1.08 eV, which makes the least direct gap 2.88 eV, as in HSE06. That is also its band gap, to within 0.02 eV.", "The transition across r²SCAN+rVV10's least direct gap, at the zone-boundary point k = (0.5, 0.5, 0), is forbidden or nearly so: its Kane energy 2|p|²/m is under 0.01 eV. The first transition at that point whose mean Kane energy is 1 eV or more lies 2.47 eV higher.", "Some polarisation reaches 1 per μm at 2.88 eV, and at 3.59 eV all of them do, a spread of 0.71 eV. The first polarisation lies at 46° from c and the last along b, 90° apart. In between, the strongest absorption falls back to 1.5 per μm, at 3.24 eV.", "Up to 10 eV, the mean ε₂, smoothed by 0.1 eV, has peaks of 2.9 at 4.0 eV, 2.7 at 5.4 eV and 5.0 at 7.8 eV.", "Sunlight (AM1.5G) offers 2.7 mA/cm² above the band gap of 2.86 eV, of which a film 500 nm thick on a mirror, with no reflection at its front, absorbs 2.0. With only the radiative loss of a perfect absorber with that gap, a film's efficiency would be 4.6%."]}, "run_times": {"this_property": ["HSE06 single point with band energies (13 atoms, 30 k-points, bands at 7 k-points): 21 s on 16 vCPUs (AMD EPYC).", "r²SCAN+rVV10 single point with independent-particle optics (13 atoms, 48 k-points, 24-point k-mesh for the optics, 140 bands, k·p interpolation between the k-points): 1.8 min on 4 vCPUs (Intel Xeon).", "r²SCAN+rVV10 single point with independent-particle optics (13 atoms, 48 k-points, 1 k-point for the optics, 30 empty bands): 53 s on 4 vCPUs (Intel Xeon).", "Together these used 16 vCPU-minutes."]}}